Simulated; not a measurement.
{"formula": "Rh5CuZn4", "space_group": "P4/mmm", "property": "Bader charges", "method": {"name": "r²SCAN, with Bader's analysis of the density", "program": "our DFT code", "known_error": "In our tests on over 100 crystals, our DFT code's and VASP's mean charges of an element differed by 0.01 e in the median, and by about 0.3 e at most, in perchlorates, where our DFT code's match a calculation with all the electrons."}, "notes": ["Sites are numbered by element in the order of the structure's list, and are given only where an element's atoms differ by 0.05 e or more.", "A Bader charge is not an oxidation state: in a salt it's usually smaller, and in an alloy it also counts how the atoms share the space.", "Our own script averages the atoms' charges, and gives any maximum of the density on a bond between two like atoms of a non-metal or metalloid to those atoms.", "Electrons between the atoms, as in an electride, count as an atom's unless the density has a maximum there."], "caution": "The crystal's structure or ground state is in some doubt; see the notes after the results.", "structure": {"cell": {"a": 2.978, "c": 14.884}, "sites": [["Rh", "1a", 0, 0, 0], ["Rh", "2g", 0, 0, 0.2009], ["Rh", "2g", 0, 0, 0.4024], ["Cu", "1d", 0.5, 0.5, 0.5], ["Zn", "2h", 0.5, 0.5, 0.1004], ["Zn", "2h", 0.5, 0.5, 0.3016]], "relaxed_in": "r²SCAN", "starting_structure": "a calculated one from the Alexandria database"}, "values": {"mean_charges_e": {"Rh": -0.42, "Cu": 0.22, "Zn": 0.46}, "charges_of_unlike_sites_e": {"Rh1": -0.47, "Rh2": -0.47, "Rh3": -0.34}, "mean_basin_volumes_Å3": {"Rh": 16.0, "Cu": 10.5, "Zn": 10.4}}, "ground_state": {"method": "r²SCAN", "program": "our DFT code", "energy_above_hull_meV_per_atom": 39, "magnetic_order": "ferromagnetic", "kind_of_order_is_decided_in_this_method": false}, "notes_on_the_results": {"notes": ["The remaining notes are on the crystal's structure and ground state.", "The magnetic order is undecided, since the lowest states are too close to rank with confidence. DFT often gives a metal weak moments that the real one lacks, so this one's may not be real.", "The ground state leaves out spin–orbit coupling, which is strong on Rh, and can change or remove the moments, and with them the order and any gap."]}, "run_times": {"this_property": ["Our DFT code, r²SCAN single point with Bader charges (10 atoms, 676 k-points, spin-polarised): 90 s on 4 vCPUs (AMD EPYC)."]}}